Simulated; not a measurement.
{"formula": "MnScN2", "space_group": "C2/m", "property": "magnetic ordering temperature, exchange couplings and magnons", "method": {"name": "r²SCAN linear response, with a classical Monte Carlo", "program": "The DFT code and UppASD 6.0.2"}, "notes": ["These values belong to the calculated collinear order, which may well not be the real one, and another order would have others.", "The spins are turned slightly, with all the electrons free to relax, and the energy is mapped on E = −Σ J e·e over pairs of unit vectors, so a positive J favours parallel spins.", "The magnons are from linear spin-wave theory without anisotropy.", "The Curie–Weiss temperature is much rougher than an ordering temperature, and can have the wrong sign where couplings compete.", "A coupling's neighbours are the number of such pairs that an atom of its first site has, on average.", "With the same couplings, quantum spins S would have mean-field and Curie–Weiss temperatures (S + 1)/S times as large as these classical ones.", "The remaining notes are on the crystal's structure and ground state.", "r²SCAN can choose the wrong magnetic order, or give one to a crystal that really has none."], "caution": "Some of these results are doubtful; see the notes after them.", "structure": {"cell": {"a": 5.249, "b": 3.198, "c": 5.133, "beta": 105.99}, "sites": [["Mn", "2a", 0, 0, 0], ["Sc", "2d", 0, 0.5, 0.5], ["N", "4i", 0.2381, 0, 0.7593]], "relaxed_in": "r²SCAN", "starting_structure": "a calculated one from the Alexandria database"}, "values": {"neel_temperature_K": 237, "mean_field_temperature_K": 405, "curie_weiss_temperature_K": -418, "model_keeps_the_order": true, "magnon_bandwidth_meV": 60, "fastest_magnon_speed_km_per_s": 23, "slowest_magnon_speed_km_per_s": 6.3, "mean_spins_with_what_they_induce_μB": {"Mn": 3.83}, "chief_couplings": [{"pair": "Mn–Mn", "distance_Å": 3.07, "neighbours": 4, "spins": "opposed", "J_meV": -24.0}, {"pair": "Mn–Mn", "distance_Å": 3.2, "neighbours": 2, "spins": "parallel", "J_meV": 1.0}, {"pair": "Mn–Mn", "distance_Å": 6.05, "neighbours": 4, "spins": "opposed", "J_meV": -3.3}, {"pair": "Mn–Mn", "distance_Å": 6.15, "neighbours": 4, "spins": "parallel", "J_meV": 1.5}, {"pair": "Mn–Mn", "distance_Å": 6.4, "neighbours": 2, "spins": "parallel", "J_meV": -1.3}, {"pair": "Mn–Mn", "distance_Å": 6.57, "neighbours": 4, "spins": "parallel", "J_meV": -0.9}]}, "ground_state": {"method": "r²SCAN", "program": "dft", "energy_above_hull_meV_per_atom": 82, "magnetic_order": "antiferromagnetic", "kind_of_order_is_decided_in_this_method": false}, "notes_on_the_results": {"notes": ["In this calculation it is an insulator, with a gap of 0.34 eV. That is judged on a k-mesh, between whose points so narrow a gap may close.", "All of one atom's couplings add up to: Mn +105 meV. In such a sum each counts as positive where it favours this order. The model fades them out between 7 and 14 Å, and each sum is of the faded ones, though the chief couplings are given whole. In the model, parallel spins lie 106 meV per spin above this order, with the structure held.", "In the model this order is stable against every small turn, so no spiral, canting or other order lies lower.", "The response is on a k-mesh of 432 points, with a smearing of 0.05 eV.", "For Cr, Mn, Fe and Ni, r²SCAN's couplings are usually too strong (judging by Alaei et al., arXiv:2504.15764). Classical spins order too low, which partly hides that in the temperature.", "The remaining notes are on the crystal's structure and ground state.", "The crystal's relaxation began in space group R-3m with 4 atoms in the primitive cell, and didn't keep that symmetry.", "The magnetic order is undecided, since the states that were compared may fill their orbitals differently.", "Against the structure on which the magnetic orders were first compared, the lowest one's relaxation strains the crystal by up to 5.2% and shifts atoms by up to 0.08 Å.", "Without a U, the gap in r²SCAN of a compound with moments on an open d shell can be several times too narrow."]}, "run_times": {"this_property": ["r²SCAN single point (8 atoms, 200 k-points, spin-polarised, light settings): 10 s on 4 vCPUs (AMD EPYC).", "r²SCAN single point with exchange couplings (8 atoms, 432 k-points, spin-polarised): 6.3 min on 4 vCPUs (Intel Xeon).", "UppASD, classical Heisenberg Monte Carlo temperature scan with the model's ground state and spin waves (2 spins and 278 couplings per cell, supercells of some thousands of spins): 2.1 min on 2 vCPUs (AMD EPYC).", "Together these used 30 vCPU-minutes."]}}